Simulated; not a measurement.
{"formula": "Zn7In6", "space_group": "R-3m", "property": "optical response and colour of a metal", "method": {"name": "r²SCAN", "program": "dft", "known_error": "In our tests on 21 metals, its reflectance near 633 nm missed the measured one by 4 percentage points in the median, but by 19 to 28 in copper, TiN and AuAl₂, and in an earlier test by 38 in VN."}, "notes": ["The spectrum is that of independent particles, without local fields or spin–orbit coupling. The free electrons' damping isn't calculated, but taken as 0.1 eV. The transitions between bands are smeared by 0.1 eV, and their lifetimes, which would smooth peaks and dips, are left out.", "A reflectance is a flat surface's at normal incidence, and the colour is that of its mirror reflection in daylight. They and ε are means over polarisations. The film is free-standing and has that mean ε, and the sunlight is AM1.5G. The sphere is far smaller than the wavelength, and a value for a range is a mean over photon energy. The dip is the lowest clear local minimum from 390 to 750 nm, and its place is only rough.", "The lowest plasmon is taken as the first energy at which ε₁ rises through zero with an ε₂ under 2, or under 5 if that zero is sharp. The strongest peak of energy loss can lie far higher. Over 8 eV ε₁ often grazes zero, so the plasmon can be many eV wide, and another zero could have counted. Its energy hasn't been tested against measurement."], "caution": "The crystal's structure or ground state is in some doubt; see the notes after the results.", "values": {"unscreened_plasma_energy_of_free_electrons_eV": 6.37, "least_unscreened_plasma_energy_over_polarisations_eV": 6.28, "polarisation_of_plasmon_and_onset": "none, as they are those of the mean ε", "lowest_plasmon_eV": 11.32, "interband_onset_eV": null, "reflectance_percent": {"450 nm": 84, "550 nm": 82, "633 nm": 82, "650 nm": 81}, "permittivity_at_633_nm": {"ε1": -34, "ε2": 29}, "dip_in_reflectance": {"wavelength_nm": 740, "reflectance_percent": 80}, "interband_ε2": {"0.5 eV": 232, "0.75 eV": 111, "1 eV": 67, "1.25 eV": 46, "1.5 eV": 42, "2 eV": 27, "3 eV": 8.1, "5 eV": 1.5}, "plasmonic_quality_−ε1/ε2_at_633_nm": 1.2, "colour_CIELAB": {"L*": 93, "a*": 0, "b*": -1, "C*": 1}, "sunlight_absorbed_by_an_opaque_piece_percent": 16, "daylight_through_a_10_nm_film_percent": 11, "width_of_hyperbolic_range_eV": 0.0, "absorption_of_a_small_sphere_in_water_um2_per_um3": {"400 to 700 nm": 5.6, "700 to 1350 nm": 1.7}, "mean_interband_ε2_from_800_to_2500_nm": 86}, "structure": {"cell": {"a": 4.981, "c": 37.494}, "sites": [["Zn", "3a", 0, 0, 0], ["Zn", "18h", 0.1669, 0.8331, 0.9314], ["In", "6c", 0, 0, 0.1479], ["In", "6c", 0, 0, 0.3544], ["In", "6c", 0, 0, 0.4474]], "relaxed_in": "r²SCAN", "starting_structure": "a calculated one from the Alexandria database"}, "ground_state": {"method": "r²SCAN", "program": "dft", "energy_above_hull_meV_per_atom": 60, "magnetic_order": "none"}, "notes_on_the_results": {"notes": ["The free electrons' plasma energy is 6.37 eV (6.3 across c and 6.5 along c). With the transitions between bands, the lowest plasmon lies at 11.32 eV, where the mean ε₁ rises through zero and ε₂, with the free electrons' part, is 0.39.", "The mean ε₂ of the transitions between bands is already over 1 at 0.3 eV, the lowest energy that is looked at, so no onset is given. A clear window, in which it stays under 1 just above the plasmon, is looked for only where the plasmon lies under 5 eV.", "The absorption of a small sphere of it in water has no strong, clear peak between 0.5 and 5 eV, but rises to 80 μm² per μm³ by 5 eV. The sphere's plasmon needs ε₁ near −3.5 and a small ε₂.", "The remaining notes are on the crystal's structure and ground state.", "The crystal's relaxation moved far from the starting structure."]}, "run_times": {"this_property": ["r²SCAN single point with independent-particle optics (13 atoms, 338 k-points, 169-point k-mesh for the optics, 160 bands, k·p interpolation between the k-points): 94 s on 4 vCPUs (Intel Xeon)."]}}